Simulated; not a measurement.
{"formula": "Sc2Fe", "space_group": "I4/mmm", "property": "electric field gradients and quadrupole couplings", "method": {"name": "r²SCAN", "program": "dft", "known_error": "In our tests on 74 crystals, none a known magnet or with a U, 83 quadrupole couplings lay typically 10% from the measured ones, but small ones can be far off, and in four salts with nearly degenerate d orbitals Fe's Mössbauer splittings were mostly 1.6 to 3 times too large."}, "notes": ["The gradients are for atoms at rest. Vzz is the tensor's principal value of largest size. A coupling is the size of eQVzz/h, for the isotope's tabulated quadrupole moment Q (Stone, IAEA, INDC(NDS)-0833, 2021).", "The gradients are those of the magnetic state, whose order, uneven filling of the orbitals or slight distortion can give a site a gradient or an asymmetry that the structure's symmetry forbids. Where it makes a site's atoms differ, the largest is given. An NQR line leaves out the hyperfine field of that order, which would split it.", "The remaining notes are on the crystal's structure and ground state.", "r²SCAN puts the magnetic metals Cr, Fe and Co too low in energy beside many of their compounds, so one that has been made can seem unstable, most of all where that element is among its competing phases."], "caution": "Some of these results are doubtful; see the notes after them.", "values": {"sites": {"Sc": {"Vzz_1e21_V_per_m2": 0.58, "asymmetry": 0.01, "Vzz_axis": "along c (towards a neighbouring Sc)", "isotope": "45Sc", "quadrupole_coupling_size_MHz": 3.11, "highest_NQR_line_MHz": 0.666}, "Fe": {"Vzz_1e21_V_per_m2": 1.43, "asymmetry": 0.02}}}, "structure": {"cell": {"a": 3.136, "c": 11.348}, "sites": [["Sc", "4e", 0, 0, 0.3698], ["Fe", "2a", 0, 0, 0]], "relaxed_in": "r²SCAN", "starting_structure": "a calculated one, made by putting other elements into a structure from the Materials Project or the Crystallography Open Database and relaxing it with the learned potential PET-OMat"}, "ground_state": {"method": "r²SCAN", "program": "dft", "energy_above_hull_meV_per_atom": 110, "magnetic_order": "antiferromagnetic", "kind_of_order_is_decided_in_this_method": false}, "notes_on_the_results": {"notes": ["Among the atoms of Sc, Vzz lies along 2 different directions.", "At Fe, a coarser mesh of k-points may change the gradient by up to a quarter, or by 0.04 × 10²¹ V/m² where it is small.", "The remaining notes are on the crystal's structure and ground state.", "The magnetic order is undecided, since the lowest states are too close to rank with confidence. DFT often gives a metal weak moments that the real one lacks, so this one's may not be real."]}, "run_times": {"this_property": ["r²SCAN single point with electric field gradients, 2 runs (12 atoms, spin-polarised): 33 s (432 k-points) and 62 s (800 k-points) on 16 vCPUs (AMD EPYC)."]}}